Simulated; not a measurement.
{"formula": "Ag3BiTe3", "space_group": "R-3", "property": "band gap", "method": {"name": "HSE06, without phonons or spin–orbit coupling, but for the values that name the coupling", "program": "dft", "known_error": "In our tests on 56 compounds of Tl, Pb or Bi, HSE06 without spin–orbit coupling missed the measured gap by 0.5 eV on average, and was usually too wide."}, "notes": ["HSE06's band edges were sought on its k-mesh, at points where the ground state's bands lie at or near their edges, and where its own levels pointed to a narrower gap. So a place that symmetry doesn't fix is usually taken from those bands, and is only rough.", "The change that spin–orbit coupling makes to the gap is from HSE06 made self-consistent with it.", "The gap with the coupling is the one to compare with measurement.", "In our tests on 16 gaps under 4 eV, HSE06 with the coupling was 0.2 eV narrower than measured on average, and it can be 1 eV narrower in an ionic crystal.", "Coordinates of k are in the reciprocal axes of the conventional cell.", "The remaining notes are on the crystal's structure and ground state.", "The ground state's two gaps alone don't show whether spin–orbit coupling has inverted the bands."], "structure": {"cell": {"a": 7.717, "c": 22.679}, "sites": [["Ag", "18f", 0.0085, 0.3693, 0.3658], ["Bi", "6c", 0, 0, 0.1681], ["Te", "18f", 0.0005, 0.685, 0.4256]], "relaxed_in": "r²SCAN+rVV10", "starting_structure": "a calculated one from the Alexandria database"}, "values": {"band_gap_eV": 1.27, "gap_type": "indirect", "valence_top_at": "near k = (0.01, 0.19, 0.61)", "conduction_bottom_at": "near k = (0.19, 0.16, 0.17)", "least_direct_gap_eV": 1.39, "least_direct_gap_at": "near k = (0.02, 0.5, 0.73)", "band_gap_with_spin_orbit_eV": 0.68, "least_direct_gap_with_spin_orbit_eV": 0.84}, "ground_state": {"method": "r²SCAN+rVV10", "program": "dft", "energy_above_hull_meV_per_atom": 35, "band_gap_eV": 0.99, "band_gap_with_spin_orbit_eV": 0.54, "magnetic_order": "none"}, "notes_on_the_results": {"notes": ["At their nearest, the two edges' k-points lie 0.20 Å⁻¹ apart."]}, "run_times": {"this_property": ["HSE06 single point with band energies, 3 runs (14 atoms): from 44 s (16 k-points, bands at 8 k-points) to 72 s (50 k-points, bands at 8 k-points) on 16 vCPUs (AMD EPYC), summing to 2.8 min.", "HSE06+SOC single point with band energies (14 atoms, 25 k-points, bands at 5 k-points): 3.4 min on 32 vCPUs (AMD EPYC).", "Together these used 2.6 vCPU-hours."]}}